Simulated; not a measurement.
{"material": "amorphous Ba₀.₆Al₀.₄O₁.₂ on InGaAs₂", "family": "amorphous insulators on silicon, germanium and other cubic channels", "design": {"channel": "InGaAs2", "host": "Ba", "guest": "Al", "share": 0.4, "nitrogen": 0}, "what": "one cell of amorphous Ba₀.₆Al₀.₄O₁.₂", "formula": "Al18Ba27O54", "method": "Quenched from the melt with the learned potential PET-MAD, which also gave the vibrations, and relaxed with its cell in r²SCAN (our DFT code). The gap with vibrations is from one snapshot, so its difference from the gap at rest is noisy. A gap is at Γ. It passes over one filled level for every 20 anions, and up to as many empty ones that are spread over fewer than ten atoms. Our DFT code is version 0.2.0, and VASP is version 6.6.1, in our patched build r10. PET-MAD gives forces in two ways, as the gradient of its energy and by a quicker direct prediction, which needn't agree with it. This cell was quenched with the gradient, and the glasses in the method's own check against measurements with the direct forces. The optical permittivity is from r²SCAN in VASP.", "check_against_measurements": {"summary": "This method failed its check, against internal photoemission from one group on 12 channels and photoemission from seven groups on silicon. Between channels, a change in the insulator's conduction edge over the channel's valence edge was 0.68 eV off (root mean square), where 0.5 was allowed and predicting no change gives 0.70. A change of insulator was 0.69 eV off for electrons, against 0.64, and 0.87 for holes, against 0.92. Without silica, both were about twice as far off as predicting no change. Against internal photoemission, the conduction edges of insulators other than silica lay 0.5 eV too low on silicon, on average, and 0.5 eV too high on germanium. Barriers for holes were 0.7 eV too high on average, and Al₂O₃'s and HfO₂'s on silicon 0.9 to 2.3 eV too high. Nine of the alloy channels weren't compared, SiGe among them. The channel's gap, which the barrier for electrons subtracts, is unchecked, as are the density, the permittivity and the bonds.", "properties": {}}, "caveats": ["By our own rule, a cell is partly crystallised if its cations' strongest Bragg peak is over half a perfect crystal's. Glassy ones have 0.15 to 0.4 of it, and some lie between.", "The hybrid's gaps of these glasses can miss those of real films by about 2 eV either way. Silica's is 9.9 eV against a measured 8.9 (Afanas'ev and Stesmans, 2000)."], "quench_ps": 13.8, "partly_crystallised": false, "density_g_cm3": 4.553, "optical_permittivity_zz": 3.116, "gap_ev": {"r2scan": 3.353, "hse06": 4.277, "dielectric_dependent_pbe0": 5.61, "dielectric_dependent_pbe0_with_vibrations": 5.571}, "cations": {"Al": {"anions_around": 4.0, "median_bond_angstrom": 1.77}, "Ba": {"anions_around": 5.815, "median_bond_angstrom": 2.735}}, "largest_force_left_ev_angstrom": 0.055, "structure_from_learned_potential": {"lattice_angstrom": [[12.312, 0.0, 0.0], [0.0, 12.312, 0.0], [0.0, 0.0, 12.312]], "sites_fractional": [["O", 0.2639, 0.9321, 0.6495], ["Al", 0.1574, 0.2411, 0.107], ["Al", 0.5523, 0.0225, 0.3245], ["Al", 0.1872, 0.9983, 0.1824], ["Ba", 0.6063, 0.7697, 0.1041], ["O", 0.4531, 0.1093, 0.9942], ["Ba", 0.568, 0.7397, 0.4927], ["Al", 0.8051, 0.707, 0.6593], ["Al", 0.3399, 0.6581, 0.6532], ["Ba", 0.9344, 0.3535, 0.8205], ["O", 0.5595, 0.5278, 0.403], ["O", 0.8608, 0.1877, 0.5063], ["Al", 0.3408, 0.1456, 0.9138], ["Ba", 0.5942, 0.2539, 0.8274], ["O", 0.9115, 0.0693, 0.0395], ["O", 0.9664, 0.9235, 0.4771], ["O", 0.9036, 0.6959, 0.5494], ["O", 0.3873, 0.2019, 0.7955], ["Ba", 0.0091, 0.0689, 0.6205], ["O", 0.1336, 0.9012, 0.2699], ["Ba", 0.2362, 0.6823, 0.2011], ["Al", 0.8328, 0.6411, 0.9129], ["O", 0.1124, 0.6238, 0.0556], ["O", 0.6538, 0.5989, 0.2079], ["O", 0.4246, 0.5457, 0.6341], ["Ba", 0.0112, 0.387, 0.267], ["O", 0.7739, 0.8104, 0.4037], ["Ba", 0.9574, 0.8734, 0.1307], ["O", 0.2426, 0.8168, 0.8707], ["Al", 0.9748, 0.5953, 0.0597], ["O", 0.2148, 0.3351, 0.1949], ["O", 0.8466, 0.3854, 0.6451], ["Ba", 0.5183, 0.9432, 0.8314], ["O", 0.5459, 0.0408, 0.1833], ["Ba", 0.8247, 0.92, 0.8322], ["O", 0.6828, 0.0647, 0.7909], ["O", 0.7909, 0.8532, 0.6314], ["Al", 0.2091, 0.9233, 0.7787], ["O", 0.9171, 0.5423, 0.1768], ["Ba", 0.6442, 0.4398, 0.5759], ["O", 0.5655, 0.3891, 0.2012], ["Ba", 0.3178, 0.3944, 0.7433], ["Ba", 0.9526, 0.0916, 0.3404], ["O", 0.1339, 0.1502, 0.4777], ["Ba", 0.6978, 0.0608, 0.046], ["O", 0.2623, 0.3357, 0.5295], ["Al", 0.4295, 0.0222, 0.1075], ["O", 0.7, 0.042, 0.3535], ["O", 0.5681, 0.2511, 0.6276], ["Al", 0.3834, 0.8571, 0.6252], ["O", 0.8146, 0.4018, 0.4156], ["O", 0.483, 0.1172, 0.4005], ["Ba", 0.7359, 0.4475, 0.0755], ["O", 0.2093, 0.6135, 0.6882], ["O", 0.7649, 0.891, 0.1859], ["O", 0.0692, 0.9411, 0.7818], ["O", 0.1638, 0.9404, 0.0524], ["O", 0.1222, 0.1266, 0.1908], ["O", 0.0977, 0.2557, 0.6903], ["Al", 0.5455, 0.5215, 0.2597], ["O", 0.0273, 0.3561, 0.4885], ["O", 0.4935, 0.9405, 0.606], ["O", 0.5708, 0.8781, 0.3312], ["O", 0.8071, 0.2645, 0.9705], ["O", 0.9238, 0.5278, 0.9387], ["Ba", 0.3433, 0.5087, 0.4334], ["Ba", 0.0902, 0.6886, 0.8496], ["Ba", 0.3923, 0.1395, 0.5954], ["Ba", 0.0749, 0.1002, 0.917], ["O", 0.8662, 0.6971, 0.7866], ["Al", 0.8662, 0.832, 0.5092], ["Ba", 0.6782, 0.0765, 0.5802], ["O", 0.6846, 0.6381, 0.6426], ["Al", 0.7139, 0.9029, 0.3154], ["O", 0.9081, 0.7196, 0.0097], ["Al", 0.8989, 0.213, 0.0689], ["O", 0.1611, 0.6241, 0.3877], ["Al", 0.2764, 0.9051, 0.975], ["Ba", 0.6809, 0.2622, 0.3265], ["O", 0.2775, 0.0175, 0.8744], ["Al", 0.133, 0.2762, 0.5508], ["O", 0.4008, 0.8945, 0.0411], ["Ba", 0.5469, 0.6109, 0.8146], ["O", 0.322, 0.0382, 0.1969], ["O", 0.7023, 0.6072, 0.9462], ["O", 0.4681, 0.4349, 0.887], ["O", 0.4105, 0.5617, 0.2236], ["Ba", 0.0599, 0.5549, 0.551], ["O", 0.0294, 0.2744, 0.049], ["O", 0.2435, 0.2141, 0.9936], ["O", 0.6669, 0.8781, 0.9441], ["Ba", 0.1569, 0.8291, 0.4569], ["Ba", 0.8019, 0.6006, 0.3442], ["Al", 0.8853, 0.329, 0.5199], ["O", 0.3466, 0.7486, 0.5342], ["Ba", 0.2902, 0.1946, 0.3379], ["O", 0.8549, 0.2406, 0.2021], ["O", 0.4136, 0.7601, 0.729], ["Ba", 0.3944, 0.3968, 0.0782]]}, "structure_after_r2scan": {"lattice_angstrom": [[11.842, -0.202, 0.38], [-0.202, 12.687, 0.47], [0.38, 0.47, 12.311]], "sites_fractional": [["O", 0.2453, 0.9253, 0.6519], ["Al", 0.1604, 0.251, 0.0985], ["Al", 0.545, 0.0075, 0.3138], ["Al", 0.1719, 0.0173, 0.1858], ["Ba", 0.5935, 0.7574, 0.1074], ["O", 0.4543, 0.0961, 0.983], ["Ba", 0.5778, 0.7362, 0.5111], ["Al", 0.8212, 0.6899, 0.646], ["Al", 0.3449, 0.6541, 0.6621], ["Ba", 0.9225, 0.377, 0.8275], ["O", 0.5744, 0.5558, 0.4014], ["O", 0.8549, 0.1862, 0.4818], ["Al", 0.3513, 0.1535, 0.9041], ["Ba", 0.6448, 0.2254, 0.7794], ["O", 0.9107, 0.0782, 0.0754], ["O", 0.9553, 0.943, 0.4872], ["O", 0.9265, 0.7092, 0.5323], ["O", 0.4136, 0.225, 0.7901], ["Ba", 0.0048, 0.0915, 0.6032], ["O", 0.1033, 0.915, 0.2692], ["Ba", 0.2493, 0.7202, 0.2118], ["Al", 0.8645, 0.6126, 0.8981], ["O", 0.0992, 0.6789, 0.092], ["O", 0.6671, 0.5907, 0.1878], ["O", 0.4473, 0.5619, 0.6381], ["Ba", 0.0064, 0.3715, 0.2797], ["O", 0.7856, 0.8152, 0.3872], ["Ba", 0.9676, 0.86, 0.1066], ["O", 0.199, 0.842, 0.8863], ["Al", 0.978, 0.606, 0.0671], ["O", 0.2155, 0.3451, 0.1789], ["O", 0.8156, 0.3312, 0.6616], ["Ba", 0.5102, 0.9239, 0.8366], ["O", 0.5429, 0.0175, 0.1705], ["Ba", 0.8285, 0.8719, 0.8232], ["O", 0.6998, 0.0354, 0.7948], ["O", 0.7744, 0.8251, 0.621], ["Al", 0.1798, 0.9381, 0.78], ["O", 0.9208, 0.5258, 0.1792], ["Ba", 0.6274, 0.437, 0.5704], ["O", 0.5504, 0.3928, 0.2389], ["Ba", 0.3028, 0.3999, 0.7585], ["Ba", 0.923, 0.0728, 0.3106], ["O", 0.1839, 0.1804, 0.5103], ["Ba", 0.7066, 0.0542, 0.0287], ["O", 0.2565, 0.3903, 0.5496], ["Al", 0.4196, 0.0145, 0.1037], ["O", 0.6989, 0.0272, 0.332], ["O", 0.5889, 0.2169, 0.5819], ["Al", 0.3695, 0.8535, 0.6371], ["O", 0.8089, 0.4061, 0.4318], ["O", 0.4775, 0.0996, 0.3881], ["Ba", 0.7454, 0.4296, 0.096], ["O", 0.2116, 0.595, 0.6932], ["O", 0.7555, 0.8796, 0.1633], ["O", 0.042, 0.9786, 0.7814], ["O", 0.1502, 0.9833, 0.0524], ["O", 0.1229, 0.1459, 0.203], ["O", 0.105, 0.2724, 0.7148], ["Al", 0.5515, 0.5289, 0.2653], ["O", 0.0213, 0.3493, 0.5109], ["O", 0.4876, 0.9382, 0.6215], ["O", 0.5617, 0.8661, 0.3338], ["O", 0.8072, 0.2513, 0.9712], ["O", 0.9882, 0.5426, 0.9398], ["Ba", 0.347, 0.545, 0.4409], ["Ba", 0.2034, 0.6419, 0.8965], ["Ba", 0.3887, 0.1317, 0.6015], ["Ba", 0.0666, 0.1341, 0.8994], ["O", 0.8851, 0.679, 0.7686], ["Al", 0.8658, 0.834, 0.4987], ["Ba", 0.6851, 0.0391, 0.5655], ["O", 0.7084, 0.6082, 0.6266], ["Al", 0.709, 0.8924, 0.297], ["O", 0.8788, 0.6982, 0.0058], ["Al", 0.8974, 0.217, 0.0777], ["O", 0.1678, 0.6495, 0.3968], ["Al", 0.2539, 0.9296, 0.9722], ["Ba", 0.6645, 0.2496, 0.3572], ["O", 0.2739, 0.034, 0.8573], ["Al", 0.1445, 0.2981, 0.5719], ["O", 0.3725, 0.8953, 0.0442], ["Ba", 0.5703, 0.614, 0.8217], ["O", 0.3153, 0.0381, 0.203], ["O", 0.7531, 0.5189, 0.9016], ["O", 0.3795, 0.5238, 0.9091], ["O", 0.4218, 0.5844, 0.2235], ["Ba", 0.0637, 0.5507, 0.5604], ["O", 0.031, 0.2819, 0.0423], ["O", 0.2518, 0.2208, 0.9847], ["O", 0.6352, 0.7898, 0.904], ["Ba", 0.1454, 0.8345, 0.4646], ["Ba", 0.8055, 0.6005, 0.3414], ["Al", 0.8711, 0.3161, 0.5273], ["O", 0.3485, 0.7529, 0.5455], ["Ba", 0.3024, 0.2021, 0.3256], ["O", 0.8449, 0.2549, 0.2049], ["O", 0.3907, 0.7544, 0.7464], ["Ba", 0.3935, 0.4287, 0.0899]]}, "run_times": ["r²SCAN and HSE06 on the channel's crystal in our DFT code (8 atoms): 279 s on 16 vCPUs (AMD EPYC).", "melt and quench of the insulator on the channel with PET-MAD, 10 runs (243 atoms): 943 to 1,547 s each on 16 vCPUs (AMD EPYC).", "r²SCAN relaxation of the stack in our DFT code, 10 runs (243 atoms): 413 to 947 s each on 16 vCPUs (AMD EPYC, Intel Xeon).", "melt, quench and vibrations of the glass with PET-MAD, on its energy's gradient, 6 runs (99 atoms): 3,302 to 3,413 s each on 4 vCPUs (AMD EPYC).", "r²SCAN relaxation of the glass in our DFT code, 6 runs (99 atoms): 122 to 548 s each on 16 vCPUs (AMD EPYC).", "levels of the glass in our DFT code, once with HSE06 and twice with dielectric-dependent PBE0, 6 runs (99 atoms): 200 to 406 s each on 16 vCPUs (AMD EPYC)."]}